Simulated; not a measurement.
{"formula": "Mn2Al5", "space_group": "C2/m", "property": "altermagnetism and spin splitting", "method": {"name": "r²SCAN", "program": "dft", "known_error": "Its classing of a given order agreed with a second analysis for all 137 antiferromagnets in our tests, so it is as sure as the calculated order and structure."}, "notes": ["These values belong to the calculated collinear order, which may well not be the real one, and another order would have others.", "In the calculated order, spins are opposed in all of the Mn–Mn pairs at 2.91 Å and in none at 3.77 Å. The real crystal's pattern can be another.", "The remaining notes are on the crystal's structure and ground state.", "r²SCAN can give a metal moments that are too large, or that the real one lacks, and can choose the wrong order."], "caution": "The crystal's structure or ground state is in some doubt; see the notes after the results.", "structure": {"cell": {"a": 8.592, "b": 3.861, "c": 6.255, "beta": 101.15}, "sites": [["Mn", "4i", 0.2888, 0, 0.844], ["Al", "2a", 0, 0, 0], ["Al", "4i", 0.1448, 0, 0.428], ["Al", "4i", 0.4228, 0, 0.2661]], "relaxed_in": "r²SCAN", "starting_structure": "a calculated one from the Alexandria database"}, "values": {"is_altermagnet": false, "largest_spin_moment_within_a_sphere_μB": 3.1}, "ground_state": {"method": "r²SCAN", "program": "dft", "energy_above_hull_meV_per_atom": 38, "magnetic_order": "antiferromagnetic"}, "notes_on_the_results": {"notes": ["It isn't an altermagnet, since a translation takes one spin's atoms to the other's, which makes the two spins' bands the same at every k-point. None of the orders that were searched is one.", "The remaining notes are on the crystal's structure and ground state.", "The crystal's relaxation began in space group R-3m with 7 atoms in the primitive cell, and didn't keep that symmetry.", "Another structure of this formula, one built by analogy with a form of Co₂Al₅, in space group P6_3/mmc, lies 26 meV per atom below the crystal.", "Against the structure on which the magnetic orders were first compared, the lowest one's relaxation strains the crystal by up to 18.2% and shifts atoms by up to 0.06 Å."]}}